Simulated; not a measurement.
{"formula": "LiVF6", "space_group": "C2/m", "property": "effective masses", "method": {"name": "r²SCAN without spin–orbit coupling or phonons, as the bare bands' conductivity masses, averaged over each edge's carriers at 300 K", "program": "The DFT code and BoltzTraP2 26.3.1"}, "notes": ["A carrier's mass is the harmonic mean over directions.", "The distance to the next band is the least at one k-point, among the states within 0.1 eV of the edge.", "Values are capped at 50 mₑ. A heavier mass is only rough, and the interpolation's noise can make it far too light.", "Coordinates of k are in the reciprocal axes of the conventional cell.", "The remaining notes are on the crystal's structure and ground state.", "The gap of a halide in r²SCAN is typically 25 to 35% too narrow, by our tests."], "caution": "Some of these results are doubtful; see the notes after them.", "structure": {"cell": {"a": 8.972, "b": 5.349, "c": 5.161, "beta": 125.17}, "sites": [["Li", "2a", 0, 0, 0], ["V", "2d", 0, 0.5, 0.5], ["F", "4i", 0.2664, 0, 0.1723], ["F", "8j", 0.0466, 0.2649, 0.3121]], "relaxed_in": "r²SCAN", "starting_structure": "a calculated one from the Materials Project"}, "values": {"electron_mass_mₑ": 12, "electron_masses_by_direction_mₑ": {"along b": 11, "at 19° from c": 11, "at 19° from the normal to the bc plane": 15}, "electron_density_of_states_mass_mₑ": 21, "effective_density_of_conduction_states_at_300_K_per_cm3": 2.5e+21, "conduction_bottom_at": "zone-boundary point k = (1, 0, 0)", "distance_to_the_next_conduction_band_eV": 0.0, "hole_mass_mₑ": 4.5, "hole_masses_by_direction_mₑ": {"along b": 2.8, "along c": 3.2, "normal to the bc plane": "over 50"}, "hole_density_of_states_mass_mₑ": 9.4, "effective_density_of_valence_states_at_300_K_per_cm3": 7.2e+20, "valence_top_at": "near k = (0.57, 0, 0.01)", "distance_to_the_next_valence_band_eV": 0.07}, "ground_state": {"method": "r²SCAN", "program": "dft", "energy_above_hull_meV_per_atom": 0, "magnetic_order": "none"}, "notes_on_the_results": {"notes": ["The valence band comes within 0.02 eV of its top at the zone-boundary point k = (1, 0, 0) too.", "Holes, whose edge lies at a point near k = (0.57, 0, 0.01): 2.80 mₑ along b, 3.20 along c and 330 normal to the bc plane, with a harmonic mean of 4.46. Their band comes within 0.02 eV of that edge at the zone-boundary point k = (1, 0, 0), where the gap counts as direct. Their density-of-states mass, with all bands and valleys, is 9.38 mₑ. At the edge's own wavevector, the next band lies 0.26 eV lower. Among the states within 0.1 eV of the edge, that vertical distance falls to about 0.07 eV."], "on_the_method": {"known_error": "We have no test on bands as narrow as its electrons' and holes', whose masses depend strongly on the functional, and whose real carriers often hop as small polarons."}}, "run_times": {"this_property": ["r²SCAN single point with band energies, 3 runs (8 atoms, 105 k-points): from 4 s (bands at 1 k-point) to 7 s (bands at 150 k-points) on 4 vCPUs (AMD EPYC), summing to 16 s.", "r²SCAN single point with band energies, 3 runs (8 atoms, 105 k-points): from 7 s to 10 s (both of those: bands at 320 k-points) on 16 vCPUs (Intel Xeon), summing to 26 s.", "BoltzTraP2, band interpolation and Boltzmann transport (8 atoms, 7 bands, 436 irreducible k-points): 11 s on 4 vCPUs (AMD EPYC).", "Together these used 8.7 vCPU-minutes."]}}